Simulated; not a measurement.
{"formula": "Co4Rh5", "space_group": "I4/mmm", "property": "relaxed structure and formation energy", "method": {"name": "r²SCAN", "program": "dft", "known_error": "On magnetic metals in our tests, it missed measured formation enthalpies by 0.08 eV per atom and volumes by 2% on average. Its competing phases and elements may have used any of our builds. Put on one zero, their energies agreed within 0.13 meV per atom in nine of ten, but about one magnetic run in fifty ended in another state."}, "notes": ["A learned potential took the relaxation's first steps, and DFT finished it. No distortion of lower symmetry was looked for, except any that an order of spins or orbitals brings, so the crystal may be unstable against one.", "The hull is built from a list of measured and predicted phases of these elements, in the same method. Most of those were relaxed by a learned potential and then loosely by DFT, which in a few left the potential's cell as it was.", "In our tests the cohesive energies of 22 transition metals missed by 0.4 eV per atom on average, and a compound carries its elements' errors in proportion.", "The states at the Fermi level are averaged over about 0.1 eV.", "A label such as Rh1 counts that element's sites, in the structure's order.", "The formation energy is relative to ferromagnetic fcc Co (lower in r²SCAN than its usual form) and fcc Rh.", "Our list of phases has no other structure of this formula, so none was compared.", "r²SCAN puts the magnetic metals Cr, Fe and Co too low in energy beside many of their compounds, so one that has been made can seem unstable, most of all where that element is among its competing phases. In our tests, the formation energies of CoSb, Co₂P, Zr₂Co, HfCo₂, FeGe, FeSi and Cr₃Si lay about 0.1 to 0.2 eV per atom above measured ones, but those of Pt's alloys with Cr or Fe (CrPt₃, FePt, FePt₃ and Fe₃Pt) lay about as far below.", "The calculation leaves out spin–orbit coupling, which is strong on Rh, and can change or remove the moments, and with them the order and any gap.", "r²SCAN can give a metal moments that are too large, or that the real one lacks, and can choose the wrong order."], "values": {"formation_energy_eV_per_atom": 0.046, "energy_above_hull_meV_per_atom": 70, "cohesive_energy_eV_per_atom": 5.08, "band_gap_eV": 0.0, "states_at_fermi_level_per_eV_per_atom": 0.8, "unenhanced_sommerfeld_coefficient_mJ_per_K2_per_mol_of_atoms": 1.9, "density_g_per_cm3": 10.81, "volume_Å3_per_atom": 12.81, "magnetic_order": "ferromagnetic", "kind_of_order_is_decided_in_this_method": true, "net_moment_μB_per_formula_unit": 12.37, "dimensions_of_bonding": 3, "is_polar": false, "nearest_neighbours_Å": {"Co–Co": 2.51, "Rh–Rh": 2.58}, "neighbours": {"Co": "5 Co (1 at 2.51 and 4 at 2.57 Å) and 7 Rh (2 at 2.60, 4 at 2.66 and 1 at 2.68 Å) [cuboctahedron]", "Rh1": "8 Rh at 2.65 Å and 4 Co at 2.68 Å [cuboctahedron]", "Rh2": "6 Rh (2 at 2.58, 2 at 2.65 and 2 at 2.67 Å) and 6 Co (2 at 2.60 and 4 at 2.66 Å) [cuboctahedron]"}, "lowest_mixture_of_other_formulas": [{"formula": "Co7Rh6", "space_group": "R-3m", "share_of_atoms": 0.825, "formation_energy_eV_per_atom": -0.029, "structure_is_from": "our own calculations"}, {"formula": "Rh", "share_of_atoms": 0.175}], "energy_above_that_mixture_meV_per_atom": 70}, "structure": {"cell": {"a": 7.869, "c": 3.723}, "sites": [["Co", "8i", 0.3408, 0, 0], ["Rh", "2a", 0, 0, 0], ["Rh", "8h", 0.3303, 0.3303, 0]], "relaxed_in": "r²SCAN", "before_relaxation": {"source": "a calculated one from the Alexandria database", "space_group": "I4/mmm", "cell": {"a": 7.881, "c": 3.762}, "sites": [["Co", "8i", 0.3444, 0, 0], ["Rh", "2a", 0, 0, 0], ["Rh", "8h", 0.3309, 0.3309, 0]]}}, "run_times": {"relaxation_and_ground_state": ["The learned potential PET-OMat, first guess at the structure, which DFT may not use (9 atoms): 7 s on 4 vCPUs (AMD EPYC).", "r²SCAN single point, 6 runs (9 atoms): from 10 s (81 k-points, spin-polarised) to 22 s (375 k-points, spin-polarised, light settings) on 4 vCPUs (Intel Xeon), summing to 98 s.", "r²SCAN single point, 11 runs (spin-polarised): from 16 s (9 atoms, 375 k-points, light settings) to 65 s (18 atoms, 450 k-points) on 16 vCPUs (Intel Xeon), summing to 4.9 min.", "r²SCAN relaxation, 3 runs (spin-polarised, 6 steps): from 10 s (9 atoms, 320 k-points) to 45 s (18 atoms, 180 k-points) on 16 vCPUs (Intel Xeon), summing to 85 s.", "r²SCAN single point with band energies (9 atoms, 1,029 k-points, bands at 229 k-points, spin-polarised): 30 s on 16 vCPUs (Intel Xeon).", "Together these used 1.9 vCPU-hours."]}}